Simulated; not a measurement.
{"formula": "Ba12IrPd6", "space_group": "R-3", "property": "Bader charges", "method": {"name": "r²SCAN, with Bader's analysis of the density", "program": "our DFT code", "known_error": "In our tests on over 100 crystals, our DFT code's and VASP's mean charges of an element differed by 0.01 e in the median, and by about 0.3 e at most, in perchlorates, where our DFT code's match a calculation with all the electrons."}, "notes": ["A Bader charge is not an oxidation state: in a salt it's usually smaller, and in an alloy it also counts how the atoms share the space.", "Our own script averages the atoms' charges, and gives any maximum of the density on a bond between two like atoms of a non-metal or metalloid to those atoms.", "Electrons between the atoms, as in an electride, count as an atom's unless the density has a maximum there.", "The values leave out spin–orbit coupling."], "structure": {"cell": {"a": 14.084, "c": 13.32}, "sites": [["Ba", "18f", 0.0229, 0.2154, 0.3938], ["Ba", "18f", 0.0361, 0.197, 0.8816], ["Ir", "3a", 0, 0, 0], ["Pd", "18f", 0.043, 0.2631, 0.6456]], "relaxed_in": "r²SCAN", "starting_structure": "a calculated one from the Alexandria database"}, "values": {"mean_charges_e": {"Ba": 1.02, "Ir": -2.01, "Pd": -1.7}, "mean_basin_volumes_Å3": {"Ba": 36.1, "Ir": 44.6, "Pd": 47.5}}, "ground_state": {"method": "r²SCAN", "program": "our DFT code", "energy_above_hull_meV_per_atom": 45, "magnetic_order": "none"}, "run_times": {"this_property": ["Our DFT code, r²SCAN single point with Bader charges (19 atoms, 128 k-points): 20 s on 16 vCPUs (AMD EPYC)."]}}